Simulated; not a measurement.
{"formula": "FrSnP", "space_group": "P6_3mc", "property": "refractive index and optical absorption", "method": {"name": "r²SCAN+rVV10 by independent particles, moved to HSE06's gap, without excitons, local fields, phonons or spin–orbit coupling", "program": "dft", "known_error": "In our tests on 54 crystals with direct gaps over 1.2 eV, it missed the refractive index measured below the gap by 3% on average, while Abbe numbers were about a quarter too high, and absorption near the edge was often only half the measured."}, "notes": ["The remaining notes are on the crystal's structure and ground state.", "Nearly all the compounds of Fr from which the hull is built are copies of like elements' compounds, so a missing competing phase is likelier than usual."], "caution": "Some of these results are doubtful; see the notes after them.", "structure": {"cell": {"a": 4.092, "c": 14.123}, "sites": [["Fr", "2b", "1/3", "2/3", 0], ["Sn", "2a", 0, 0, 0.2298], ["P", "2b", "1/3", "2/3", 0.3167]], "relaxed_in": "r²SCAN+rVV10", "starting_structure": "a guess, made by putting other elements into another crystal's structure, with its cell estimated from like compounds, by learned potentials and a fit to DFT's volumes"}, "values": {"refractive_index_at_long_wavelengths": 3.1, "electronic_permittivity": 9.62, "refractive_index_at_589_nm": 3.67, "refractive_index_at_589_nm_by_polarisation": {"across c": 3.9, "along c": 3.17}, "birefringence_at_long_wavelengths": 0.099, "birefringence_at_589_nm": 0.728, "abbe_number": null, "onset_of_direct_absorption_at_1_per_μm_eV": 0.8, "onset_above_band_gap_eV": 0.04, "onset_of_direct_absorption_at_10_per_μm_eV": 2.1, "direct_absorption_at_589_nm_per_μm": 10, "efficiency_of_an_ideal_solar_cell_0.5_μm_thick_by_direct_absorption_percent": 22.6}, "ground_state": {"method": "r²SCAN+rVV10", "program": "dft", "energy_above_hull_meV_per_atom": 29, "magnetic_order": "none"}, "notes_on_the_results": {"notes": ["Every transition is moved up by 0.11 eV, which makes the least direct gap 0.77 eV, as in HSE06. That is also its band gap, to within 0.02 eV.", "The transition across r²SCAN+rVV10's least direct gap, at Γ, is allowed: its Kane energy 2|p|²/m is 2.14 eV, as a mean over polarisations (0.00 across c and 6.4 along c).", "Some polarisation reaches 1 per μm at 0.77 eV, and at 1.34 eV all of them do, a spread of 0.57 eV. By axis, it is first reached at 1.34 eV across c and 0.77 eV along c.", "Up to 8 eV, the mean ε₂, smoothed by 0.1 eV, has peaks of 15 at 3.5 eV and 16 at 4.4 eV.", "Light of 589 nm lies above the direct gap, so the index there is the real part of a complex one, which we haven't tested and which can change fast with the wavelength. The mean index rises by 0.0173 from 656 to 486 nm, for an Abbe number of 154.6, which doesn't count, since the crystal absorbs at or near those wavelengths.", "Sunlight (AM1.5G) offers 56.9 mA/cm² above the band gap of 0.76 eV, of which a film 500 nm thick on a mirror, with no reflection at its front, absorbs 51.3. With only the radiative loss of a perfect absorber with that gap, a film's efficiency would be 22.6%.", "Spin–orbit coupling, which is left out, narrows the band gap by 0.06 eV, but hardly changes the least direct one.", "The onsets share the error of HSE06's gap. In our tests on 27 semiconductors to which it gave under 1 eV, HSE06 missed the measured gap by 0.2 eV on average.", "The remaining notes are on the crystal's structure and ground state.", "At its size, the gap in r²SCAN+rVV10 is typically 20 to 40% too narrow, by our tests, and can be under half the real one."]}, "run_times": {"this_property": ["HSE06 single point with band energies (6 atoms, 98 k-points, bands at 4 k-points): 40 s on 16 vCPUs (Intel Xeon).", "r²SCAN+rVV10 single point with independent-particle optics, 2 runs (6 atoms, 243 k-points): 40 s (1 k-point for the optics, 11 empty bands) and 4.7 min (36 empty bands, k·p interpolation between the k-points) on 4 vCPUs (Intel Xeon).", "Together these used 32 vCPU-minutes."]}}